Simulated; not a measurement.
{"formula": "Pb2Bi2Te5", "space_group": "P-3m1", "property": "surface energy and work function", "of": {"face": "(1 0 -1 1)", "terminations": ["Te, with Te at 0.42 Å, Pb at 0.77 Å, Bi at 1.60 Å, Pb at 2.00 Å, Te at 2.35 Å and Te at 3.27 Å beneath it as cut", "Te, with Bi at 1.60 Å and Te at 3.27 Å beneath it as cut"]}, "method": {"name": "r²SCAN+rVV10 on a slab", "program": "dft", "known_error": "In our r²SCAN tests, work functions were 0.2 eV too low on average and up to 0.7 (37 faces of 16 crystals), and five elements' mean surface energies within 21% of measurement; compounds' are untested."}, "notes": ["The surface stress is rough: in our test on one face of a metal, it went from 0.8 to 1.9 N/m with the mesh and the thickness.", "Layers, chains or molecules can stay where the learned potential left them, with forces under the limit, so the outer atoms' moves are unsure.", "The cut isn't flat, but goes round some atoms.", "The cut breaks 4.8 Bi–Te (3.07 to 3.26 Å) and 2.4 Pb–Te (3.02 Å) bonds per nm², besides 8.3 Pb–Te (3.61 Å) contacts, for the two new faces together.", "The slab's two sides differ, so its energy and stress are their means, and any pair of numbers is in the order of the terminations.", "The slab is bare and stoichiometric. A learned potential (PET-OMat) chose its cut and starting positions, from which r²SCAN+rVV10 relaxed it, with its middle held. A reconstruction may have been missed, and no other thickness was tried.", "The values leave out spin–orbit coupling."], "caution": "Some of these results are doubtful; see the notes after them.", "structure": {"cell": {"a": 4.455, "c": 18.454}, "sites": [["Pb", "2c", 0, 0, 0.3368], ["Bi", "2d", "1/3", "2/3", 0.1081], ["Te", "1a", 0, 0, 0], ["Te", "2d", "1/3", "2/3", 0.4227], ["Te", "2d", "1/3", "2/3", 0.8005]], "relaxed_in": "r²SCAN+rVV10", "starting_structure": "a calculated one from the Materials Project", "slab": {"atoms": 27, "thickness_A": 11.3, "surface_cell": {"a": 4.45, "b": 18.98, "gamma": 83.3}}}, "values": {"mean_surface_energy_J_per_m2": 0.51, "work_function_eV": [5.0, 4.87], "mean_tensile_surface_stress_averaged_over_directions_N_per_m": 0.5, "outer_atoms_move_out_from_slab_middle_A": [{"Te": -0.07}, {"Te": -0.15}]}, "ground_state": {"method": "r²SCAN+rVV10", "program": "dft", "energy_above_hull_meV_per_atom": 68, "magnetic_order": "none"}, "notes_on_the_results": {"notes": ["Relaxing forms new Pb–Te bonds of 3.10 Å in place of severed ones.", "It moves Pb atoms by up to 2.6 Å, so the values are of a face that has rearranged, and may no longer end as it was cut.", "Another cut of this face gives 0.55 J/m², as the mean of its two sides.", "Another cut of this face gives 0.55 J/m².", "The remaining notes are on the crystal's structure and ground state.", "Another structure of this formula, one from Alexandria in space group P-3m1 too but with its atoms arranged differently, lies 60 meV per atom below the crystal.", "The ground state's bands, in r²SCAN+rVV10, touch or overlap only slightly, and that functional can close a real gap.", "Spin–orbit coupling takes the ground state's density of states at the Fermi level from 0.07 to 0.04 per eV per atom."]}, "run_times": {"this_property": ["The learned potential PET-OMat, first guess at the structure, which DFT may not use (9 atoms): 8 s on 4 vCPUs (AMD EPYC).", "The learned potential PET-OMat, screening and relaxations of candidate slabs, 3 runs (at most 128 atoms): from 73 s (1 face) to 6.3 min (14 faces) on 16 vCPUs (AMD EPYC), summing to 8.8 min.", "r²SCAN+rVV10 relaxation in a fixed cell, 7 runs (cell with vacuum): from 8 s (9 atoms, 81 k-points, 4 steps) to 3.7 min (54 atoms, 9 k-points, 14 steps) on 16 vCPUs (AMD EPYC), summing to 9.6 min.", "r²SCAN+rVV10 single point, 2 runs (9 atoms, 169 k-points, cell with vacuum): 15 to 23 s each on 4 vCPUs (AMD EPYC).", "r²SCAN+rVV10 single point, 10 runs: from 12 s (9 atoms, 676 k-points) to 2.2 min (54 atoms, 26 k-points, cell with vacuum) on 16 vCPUs (AMD EPYC), summing to 11 min.", "r²SCAN+rVV10 single point with band energies (9 atoms, 169 k-points, bands at 16 k-points, cell with vacuum): 12 s on 16 vCPUs (AMD EPYC).", "Together these used 7.9 vCPU-hours.", "These runs were for 7 cuts of its faces together."]}}